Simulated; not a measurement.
{"formula": "LiAl(SeO4)2", "space_group": "C2/m", "property": "spin–orbit splittings at the band edges", "method": {"name": "r²SCAN with spin–orbit coupling", "program": "dft", "known_error": "In our tests on 11 semiconductors with no atom heavier than tellurium, r²SCAN's split-off energies were typically 5% under the measured ones (in Carrier and Wei, arXiv:cond-mat/0403409), while its gaps are usually too narrow, and its spin splittings have had only one test against measurement (Sakano et al., arXiv:1205.3005)."}, "notes": ["The bands, and so the gap, were made self-consistent with spin–orbit coupling, with no atom moved.", "The crystal has an inversion, which with time reversal keeps every level twofold, so no band's spins are split.", "Coordinates of k are in the reciprocal axes of the conventional cell.", "The remaining notes are on the crystal's structure and ground state.", "The gap in r²SCAN is typically 20 to 30% too narrow, by our tests."], "values": {"r²SCAN_gap_without_the_coupling_eV": 3.89, "r²SCAN_gap_with_the_coupling_eV": 3.89, "valence_top_at": "zone-boundary point k = (1, 0, 0)", "conduction_bottom_at": "Γ", "valence_spin_splitting_meV": 0, "valence_spin_splitting_coefficient_α_eV_Å": 0, "conduction_spin_splitting_meV": 0, "conduction_spin_splitting_coefficient_α_eV_Å": 0}, "structure": {"cell": {"a": 8.01, "b": 5.315, "c": 6.523, "beta": 92.52}, "sites": [["Li", "2a", 0, 0, 0], ["Al", "2c", 0, 0, 0.5], ["Se", "4i", 0.3464, 0, 0.2666], ["O", "4i", 0.2287, 0, 0.467], ["O", "4i", 0.2461, 0, 0.049], ["O", "8j", 0.0291, 0.249, 0.7142]], "relaxed_in": "r²SCAN", "starting_structure": "a calculated one, made by putting other elements into a structure from the Materials Project or the Crystallography Open Database and relaxing it with the learned potential PET-OMat"}, "ground_state": {"method": "r²SCAN", "program": "dft", "energy_above_hull_meV_per_atom": 10, "magnetic_order": "none"}, "notes_on_the_results": {"notes": ["Without the coupling, neither edge is a threefold level that lies clear of the other bands, so no split-off energy is given."]}, "run_times": {"this_property": ["r²SCAN+SOC single point with band energies (12 atoms, 75 k-points, with a search for the band edges over many further k-points): 11 s on 16 vCPUs (Intel Xeon)."]}}